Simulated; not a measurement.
{"formula": "TmRe2", "space_group": "P6_3/mmc", "property": "pair of antisites", "of": {"defect": "Re and Tm on each other's sites", "charge": 0}, "method": {"name": "r²SCAN supercell, relaxed in a fixed cell", "program": "our DFT code", "known_error": "It wasn't checked against measurement; in our tests larger cells changed it by up to 0.52 eV, and may change it by more where the two atoms aren't neighbours or leave their sites."}, "notes": ["Two nearby atoms of unlike elements, from among Re and Tm, were exchanged in a supercell of 48 atoms that repeats every 10.2 Å, and all atoms were relaxed in the fixed cell.", "An element's sites are numbered in the order in which the structure lists them.", "The values leave out spin–orbit coupling.", "The remaining notes are on the crystal's structure and ground state.", "Tm is calculated as trivalent, with its 4f electrons held in the core, so their moment and levels are left out. Its PAW file is pslibrary's, regenerated with an added f projector that was set by agreement with VASP.", "The ground state's values with spin–orbit coupling are our DFT code's without it, plus the changes that VASP finds in r²SCAN, since our DFT code can't add it with our PAW files that hold 4f electrons in the core."], "structure": {"cell": {"a": 5.36, "c": 8.731}, "sites": [["Tm", "4f", "1/3", "2/3", 0.0618], ["Re", "2a", 0, 0, 0], ["Re", "6h", 0.8289, 0.6578, 0.25]], "relaxed_in": "r²SCAN", "starting_structure": "a calculated one from the Materials Project"}, "values": {"energy_to_exchange_two_nearby_atoms_eV": 4.1}, "ground_state": {"method": "r²SCAN", "program": "our DFT code", "energy_above_hull_meV_per_atom": 0, "magnetic_order_without_4f_moments": "none"}, "notes_on_the_results": {"notes": ["The cheapest pair is Re2–Tm (3.11 Å), whose exchange takes 4.10 eV.", "The mean distance to the atoms that were nearest to each site goes from 2.69 to 2.80 Å with Tm on Re2's site (6 Re, which end at 2.72 to 2.95 Å) and from 3.17 to 3.16 Å with Re on Tm's site (5 Tm and 11 Re, which end at 2.85 to 3.50 Å). Those atoms are each site's nearest before the swap, and needn't be so afterwards.", "A learned potential (PET-OMat) gave DFT its first guesses, and found no other low minimum by pushing the atoms around this pair, leaving aside any in which it goes back. Also relaxed: Re2–Tm (3.14 Å), 0.14 eV higher; Re1–Tm (3.14 Å), 0.19 eV higher. Part of that comparison is only on the relaxation's coarser k-points."]}, "run_times": {"this_property": ["The learned potential PET-OMat, relaxations of a supercell with an antisite pair (48 atoms, 3 defect positions): 33 s on 16 vCPUs (AMD EPYC).", "Our DFT code, r²SCAN relaxation in a fixed cell, 4 runs (48 atoms, 3×3×3 k-mesh): from 50 s (4 steps) to 2.5 min (5 steps) on 16 vCPUs (AMD EPYC), summing to 5.9 min.", "Our DFT code, r²SCAN single point, 8 runs (48 atoms): from 83 s (3×3×3 k-mesh, spin-polarised) to 4.7 min (192 k-points) on 16 vCPUs (AMD EPYC), summing to 19 min.", "Our DFT code, r²SCAN single point, 2 runs (12 atoms): 14 s (108 k-points) and 52 s (768 k-points) on 4 vCPUs (AMD EPYC).", "Together these used 6.8 vCPU-hours.", "Its runs, timed or not, include those on the perfect crystal."]}}